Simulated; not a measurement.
{"formula": "NiCoV4O12", "space_group": "P1", "property": "effective masses", "method": {"name": "r²SCAN+U without spin–orbit coupling or phonons, as the bare bands' conductivity masses, averaged over each edge's carriers at 300 K", "program": "The DFT code and BoltzTraP2 26.3.1"}, "notes": ["A carrier's mass is the harmonic mean over directions.", "The distance to the next band is the least at one k-point, among the states within 0.1 eV of the edge.", "A density-of-states mass is that of one band with both spins which would hold as many carriers.", "The moments are held in their order, which a real crystal may have lost at 300 K. Another order, even of nearly the same energy, can halve or double a heavy mass.", "These masses can depend strongly on the U, and with the same U two codes differed by a quarter in one of our tests. Real carriers in such a crystal may hop as small polarons, which are left out.", "Coordinates of k are in the reciprocal axes of the conventional cell.", "The remaining notes are on the crystal's structure and ground state.", "In our tests on oxides, the gap in r²SCAN with a U missed measured ones by 0.5 eV on average, and was about as often too wide as too narrow.", "r²SCAN+U can choose the wrong magnetic order, or give one to a crystal that really has none.", "With a U, an order of the d orbitals can distort a crystal far more than it really does."], "caution": "Some of these results are doubtful; see the notes after them.", "structure": {"cell": {"a": 5.765, "b": 6.669, "c": 6.68, "alpha": 83.71, "beta": 74.64, "gamma": 74.41}, "sites": [["Ni", "1a", 0, 0, 0], ["Co", "1a", 0.4986, 0.1683, 0.8318], ["V", "1a", 0.008, 0.8795, 0.5273], ["V", "1a", 0.4943, 0.2857, 0.3044], ["V", "1a", 0.5063, 0.6967, 0.711], ["V", "1a", 0.9907, 0.4718, 0.1236], ["O", "1a", 0.0267, 0.9965, 0.2958], ["O", "1a", 0.1058, 0.2803, 0.9519], ["O", "1a", 0.1953, 0.4321, 0.2881], ["O", "1a", 0.3053, 0.7298, 0.5449], ["O", "1a", 0.384, 0.8893, 0.8815], ["O", "1a", 0.4777, 0.165, 0.5341], ["O", "1a", 0.527, 0.4655, 0.8295], ["O", "1a", 0.6135, 0.1167, 0.1107], ["O", "1a", 0.6935, 0.4533, 0.2708], ["O", "1a", 0.8043, 0.7149, 0.5659], ["O", "1a", 0.8947, 0.0502, 0.7195], ["O", "1a", 0.9715, 0.7039, 0.0074]], "relaxed_in": "r²SCAN+U (U = 2.4 eV on Ni, 2.3 eV on Co and 1 eV on V)", "starting_structure": "a calculated one from the Materials Project"}, "values": {"electron_mass_mₑ": 7.9, "electron_masses_by_direction_mₑ": {"at 15° from a": 4.2, "at 22° from the normal to the ac plane": 14, "at 19° from the normal to the ab plane": 14}, "electron_density_of_states_mass_mₑ": 8.6, "effective_density_of_conduction_states_at_300_K_per_cm3": 6.3e+20, "conduction_bottom_at": "near k = (0.29, 0.39, 0.41)", "distance_to_the_next_conduction_band_of_its_spin_eV": 0.01, "distance_to_the_conduction_bottom_of_the_other_spin_eV": 0.03, "hole_mass_mₑ": 6.8, "hole_masses_by_direction_mₑ": {"at 8° from b": 3.2, "at 42° from c": 12, "at 37° from the normal to the ab plane": 26}, "hole_density_of_states_mass_mₑ": 5.4, "effective_density_of_valence_states_at_300_K_per_cm3": 3.1e+20, "valence_top_at": "Γ", "distance_to_the_next_valence_band_of_its_spin_eV": 0.1, "distance_to_the_valence_top_of_the_other_spin_eV": 0.38}, "ground_state": {"method": "r²SCAN+U", "program": "dft", "energy_above_hull_meV_per_atom": 0, "magnetic_order": "ferromagnetic", "kind_of_order_is_decided_in_this_method": false}, "notes_on_the_results": {"notes": ["The remaining notes are on the crystal's structure and ground state.", "The crystal's structure is within 0.1 Å of space group C2.", "The crystal's relaxation began in space group C2 with 18 atoms in the primitive cell, and didn't keep that symmetry.", "The magnetic order is undecided, since the lowest states are too close to rank with confidence.", "The gap depends on the order: in r²SCAN+U and on the same k-points, another state, with opposed spins and no net moment, has a gap that is 0.08 eV wider."], "on_the_method": {"known_error": "We have no test on magnets or on bands as narrow as its electrons' and holes', whose masses depend strongly on the functional and the U, and whose real carriers often hop as small polarons."}}, "run_times": {"this_property": ["r²SCAN+U single point with band energies, 6 runs (18 atoms, 256 k-points, spin-polarised): from 2.0 min (bands at 2 k-points) to 4.2 min (bands at 290 k-points) on 16 vCPUs, summing to 17 min.", "BoltzTraP2, band interpolation and Boltzmann transport (18 atoms, 12 bands, 617 irreducible k-points): 12 s on 4 vCPUs (AMD EPYC).", "Together these used 4.6 vCPU-hours."]}}